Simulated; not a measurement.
{"series": "The ions of WX5, in the gas", "what_changes": "the ligand X", "about": "These values are gathered from the members' own records, and the series may have further members that aren't given here. A pair of members is compared in the methods that have both. The methods disagree on it if two put it in opposite orders, each by more than any stated margin, and it's otherwise too close to tell if one is within that margin. Signs are counted likewise. A percentage is null where the mean size is within the margin. Agreement between methods doesn't show that they're right.", "quantities": [{"quantity": "the vertical ionisation energy, in eV", "methods_and_checks": ["Single points in PySCF, in a triple-zeta basis with diffuse functions (quadruple zeta for CCSD(T)), on ωB97X-D3(BJ) structures, with a shared spin–orbit shift and, unless the value is vertical, zero-point energy. A member may never have been made. The check that follows covers only the members that are marked as within it. On 24 measured vertical ionisation energies of transition metals' compounds (d⁰ and d¹⁰ halides and oxides, metallocenes and two carbonyls), ωB97M-V is off by a mean of 0.22 eV (2.3%), which passes the limit of 5% that was set beforehand, as do its trends."], "members": [{"member": "WH5 (X = H)", "ωB97M-V": 8.73, "PBE0-D3(BJ)": 8.76, "r²SCAN-D4": 8.79, "B2GP-PLYP-D3(BJ)": 8.72, "CCSD(T)": 8.72}, {"member": "WMe5 (X = Me)", "ωB97M-V": 6.74, "PBE0-D3(BJ)": 6.61, "r²SCAN-D4": 6.5, "B2GP-PLYP-D3(BJ)": 6.59, "CCSD(T)": 6.72}, {"member": "WF5 (X = F)", "ωB97M-V": 9.73, "PBE0-D3(BJ)": 9.57, "r²SCAN-D4": 9.14, "B2GP-PLYP-D3(BJ)": 9.43, "CCSD(T)": 9.54}, {"member": "WCl5 (X = Cl)", "ωB97M-V": 8.97, "PBE0-D3(BJ)": 8.68, "r²SCAN-D4": 8.4, "B2GP-PLYP-D3(BJ)": 8.47, "CCSD(T)": 8.68}, {"member": "WBr5 (X = Br)", "note": "ωB97M-V is 0.39 eV from CCSD(T) for this value, so the main value is unsure.", "ωB97M-V": 8.65, "PBE0-D3(BJ)": 8.28, "r²SCAN-D4": 8.02, "B2GP-PLYP-D3(BJ)": 7.98, "CCSD(T)": 8.27}, {"member": "WI5 (X = I)", "note": "ωB97M-V is 0.46 eV from CCSD(T) for this value, so the main value is unsure.", "ωB97M-V": 8.11, "PBE0-D3(BJ)": 7.7, "r²SCAN-D4": 7.47, "B2GP-PLYP-D3(BJ)": 7.33, "CCSD(T)": 7.66}], "agreement": {"margin": 0.05, "all methods": {"on_each_member's_sign": {"agree": 6, "disagree": 0}, "on_each_pair's_order": {"agree": 14, "disagree": 1}}, "PBE0-D3(BJ) against ωB97M-V": {"on_each_member's_sign": {"agree": 6, "disagree": 0}, "on_each_pair's_order": {"agree": 14, "disagree": 1}, "mean_difference": -0.222, "mean_absolute_difference_as_percent_of_the_mean_size": 2.7, "mean_absolute_difference_in_changes_between_members_as_percent_of_their_mean_size": 17.3}, "r²SCAN-D4 against ωB97M-V": {"on_each_member's_sign": {"agree": 6, "disagree": 0}, "on_each_pair's_order": {"agree": 14, "disagree": 1}, "mean_difference": -0.435, "mean_absolute_difference_as_percent_of_the_mean_size": 5.4, "mean_absolute_difference_in_changes_between_members_as_percent_of_their_mean_size": 26.6}, "B2GP-PLYP-D3(BJ) against ωB97M-V": {"on_each_member's_sign": {"agree": 6, "disagree": 0}, "on_each_pair's_order": {"agree": 14, "disagree": 1}, "mean_difference": -0.402, "mean_absolute_difference_as_percent_of_the_mean_size": 4.7, "mean_absolute_difference_in_changes_between_members_as_percent_of_their_mean_size": 31.9}, "CCSD(T) against ωB97M-V": {"on_each_member's_sign": {"agree": 6, "disagree": 0}, "on_each_pair's_order": {"agree": 14, "disagree": 0, "too_close_to_tell": 1}, "mean_difference": -0.223, "mean_absolute_difference_as_percent_of_the_mean_size": 2.6, "mean_absolute_difference_in_changes_between_members_as_percent_of_their_mean_size": 19.2}}}, {"quantity": "the adiabatic ionisation energy, in eV", "methods_and_checks": ["Single points in PySCF, in a triple-zeta basis with diffuse functions (quadruple zeta for CCSD(T)), on ωB97X-D3(BJ) structures, with a shared spin–orbit shift and, unless the value is vertical, zero-point energy. A member may never have been made. Each ion has the lowest form that any start reached. Other isomers weren't searched for, and may lie lower. The check that follows covers only the members that are marked as within it. On 23 measured adiabatic ionisation energies of transition metals' compounds (small oxides, carbonyls, Cp compounds and three monofluorides), ωB97M-V is off by a mean of 0.22 eV (2.9%), which passes the limit of 5% that was set beforehand, as do its trends."], "members": [{"member": "WH5 (X = H)", "note": "WH5⁺ has 1 new H–H contact at a bonding distance (0.83 Å). So this value isn't comparable with an intact ion's.", "ωB97M-V": 8.51, "PBE0-D3(BJ)": 8.49, "r²SCAN-D4": 8.57, "B2GP-PLYP-D3(BJ)": 8.53, "CCSD(T)": 8.54}, {"member": "WMe5 (X = Me)", "ωB97M-V": 6.59, "PBE0-D3(BJ)": 6.45, "r²SCAN-D4": 6.36, "B2GP-PLYP-D3(BJ)": 6.46, "CCSD(T)": 6.62}, {"member": "WF5 (X = F)", "ωB97M-V": 9.18, "PBE0-D3(BJ)": 9.01, "r²SCAN-D4": 8.7, "B2GP-PLYP-D3(BJ)": 8.99, "CCSD(T)": 9.11}, {"member": "WCl5 (X = Cl)", "ωB97M-V": 8.82, "PBE0-D3(BJ)": 8.55, "r²SCAN-D4": 8.33, "B2GP-PLYP-D3(BJ)": 8.41, "CCSD(T)": 8.62}, {"member": "WBr5 (X = Br)", "ωB97M-V": 8.56, "PBE0-D3(BJ)": 8.21, "r²SCAN-D4": 8.01, "B2GP-PLYP-D3(BJ)": 7.99, "CCSD(T)": 8.28}, {"member": "WI5 (X = I)", "note": "ωB97M-V is 0.43 eV from CCSD(T) for this value, so the main value is unsure. With the spin–orbit shift, which the relaxation lacks, the relaxed WI5⁺ is 0.09 eV higher than at the neutral's structure, so it may not be the lowest form. Its own record has more doubts.", "ωB97M-V": 8.21, "PBE0-D3(BJ)": 7.81, "r²SCAN-D4": 7.64, "B2GP-PLYP-D3(BJ)": 7.41, "CCSD(T)": 7.78}], "agreement": {"margin": 0.05, "all methods": {"on_each_member's_sign": {"agree": 6, "disagree": 0}, "on_each_pair's_order": {"agree": 13, "disagree": 1, "too_close_to_tell": 1}}, "PBE0-D3(BJ) against ωB97M-V": {"on_each_member's_sign": {"agree": 6, "disagree": 0}, "on_each_pair's_order": {"agree": 14, "disagree": 0, "too_close_to_tell": 1}, "mean_difference": -0.225, "mean_absolute_difference_as_percent_of_the_mean_size": 2.7, "mean_absolute_difference_in_changes_between_members_as_percent_of_their_mean_size": 17.7}, "r²SCAN-D4 against ωB97M-V": {"on_each_member's_sign": {"agree": 6, "disagree": 0}, "on_each_pair's_order": {"agree": 13, "disagree": 1, "too_close_to_tell": 1}, "mean_difference": -0.377, "mean_absolute_difference_as_percent_of_the_mean_size": 4.8, "mean_absolute_difference_in_changes_between_members_as_percent_of_their_mean_size": 27.8}, "B2GP-PLYP-D3(BJ) against ωB97M-V": {"on_each_member's_sign": {"agree": 6, "disagree": 0}, "on_each_pair's_order": {"agree": 13, "disagree": 1, "too_close_to_tell": 1}, "mean_difference": -0.347, "mean_absolute_difference_as_percent_of_the_mean_size": 4.3, "mean_absolute_difference_in_changes_between_members_as_percent_of_their_mean_size": 38.0}, "CCSD(T) against ωB97M-V": {"on_each_member's_sign": {"agree": 6, "disagree": 0}, "on_each_pair's_order": {"agree": 14, "disagree": 0, "too_close_to_tell": 1}, "mean_difference": -0.153, "mean_absolute_difference_as_percent_of_the_mean_size": 2.1, "mean_absolute_difference_in_changes_between_members_as_percent_of_their_mean_size": 22.7}}}, {"quantity": "the adiabatic electron affinity, in eV", "methods_and_checks": ["Single points in PySCF, in a triple-zeta basis with diffuse functions (quadruple zeta for CCSD(T)), on ωB97X-D3(BJ) structures, with a shared spin–orbit shift and, unless the value is vertical, zero-point energy. A member may never have been made. Each ion has the lowest form that any start reached. Other isomers weren't searched for, and may lie lower. The check that follows covers only the members that are marked as within it. On 36 measured adiabatic electron affinities of transition metals' compounds (mostly oxides and carbonyls, with only two halides), ωB97M-V is off by a mean of 0.20 eV (9.8%), which passes the limit of 12% that was set beforehand, as do its trends."], "members": [{"member": "WH5 (X = H)", "ωB97M-V": 1.49, "PBE0-D3(BJ)": 1.33, "r²SCAN-D4": 1.3, "B2GP-PLYP-D3(BJ)": 1.3, "CCSD(T)": 1.41}, {"member": "WMe5 (X = Me)", "ωB97M-V": 1.02, "PBE0-D3(BJ)": 0.8, "r²SCAN-D4": 0.71, "B2GP-PLYP-D3(BJ)": 0.81, "CCSD(T)": 0.97}, {"member": "WF5 (X = F)", "ωB97M-V": 2.35, "PBE0-D3(BJ)": 2.24, "r²SCAN-D4": 2.13, "B2GP-PLYP-D3(BJ)": 2.27, "CCSD(T)": 2.39}, {"member": "WCl5 (X = Cl)", "ωB97M-V": 3.58, "PBE0-D3(BJ)": 3.3, "r²SCAN-D4": 3.12, "B2GP-PLYP-D3(BJ)": 3.27, "CCSD(T)": 3.46}, {"member": "WBr5 (X = Br)", "ωB97M-V": 3.73, "PBE0-D3(BJ)": 3.4, "r²SCAN-D4": 3.24, "B2GP-PLYP-D3(BJ)": 3.29, "CCSD(T)": 3.56}, {"member": "WI5 (X = I)", "note": "In r²SCAN-D4 the adiabatic affinity is above the vertical detachment energy, by up to 0.13 eV in electronic energy, which a method's own lowest structures and states couldn't give. These are single points on ωB97X-D3(BJ)'s, so at least one of the two values is poor there.", "ωB97M-V": 3.98, "PBE0-D3(BJ)": 3.61, "r²SCAN-D4": 3.5, "B2GP-PLYP-D3(BJ)": 3.35, "CCSD(T)": 3.68}], "agreement": {"margin": 0.05, "all methods": {"on_each_member's_sign": {"agree": 6, "disagree": 0}, "on_each_pair's_order": {"agree": 14, "disagree": 0, "too_close_to_tell": 1}}, "PBE0-D3(BJ) against ωB97M-V": {"on_each_member's_sign": {"agree": 6, "disagree": 0}, "on_each_pair's_order": {"agree": 15, "disagree": 0}, "mean_difference": -0.245, "mean_absolute_difference_as_percent_of_the_mean_size": 9.1, "mean_absolute_difference_in_changes_between_members_as_percent_of_their_mean_size": 8.2}, "r²SCAN-D4 against ωB97M-V": {"on_each_member's_sign": {"agree": 6, "disagree": 0}, "on_each_pair's_order": {"agree": 15, "disagree": 0}, "mean_difference": -0.358, "mean_absolute_difference_as_percent_of_the_mean_size": 13.3, "mean_absolute_difference_in_changes_between_members_as_percent_of_their_mean_size": 10.7}, "B2GP-PLYP-D3(BJ) against ωB97M-V": {"on_each_member's_sign": {"agree": 6, "disagree": 0}, "on_each_pair's_order": {"agree": 14, "disagree": 0, "too_close_to_tell": 1}, "mean_difference": -0.31, "mean_absolute_difference_as_percent_of_the_mean_size": 11.5, "mean_absolute_difference_in_changes_between_members_as_percent_of_their_mean_size": 15.8}, "CCSD(T) against ωB97M-V": {"on_each_member's_sign": {"agree": 6, "disagree": 0}, "on_each_pair's_order": {"agree": 15, "disagree": 0}, "mean_difference": -0.113, "mean_absolute_difference_as_percent_of_the_mean_size": 4.7, "mean_absolute_difference_in_changes_between_members_as_percent_of_their_mean_size": 9.2}}}, {"quantity": "the peak of the total cross section for ionisation by electrons, in Å²", "methods_and_checks": ["The binary-encounter-Bethe (BEB) model, on PySCF's Hartree–Fock orbitals with its threshold moved to DFT's ionisation energy, or on G₀W₀'s levels from ωB97X-D3(BJ). Both have core potentials beyond Ne. On 1 measured peak cross section of a transition metal's compound, BEB on Hartree–Fock's levels is off by 0.30 Å² (2.0%), but that is too few to judge."], "members": [{"member": "WH5 (X = H)", "BEB on Hartree–Fock's levels": 7.6, "BEB on G₀W₀'s levels": 8.45}, {"member": "WMe5 (X = Me)", "BEB on Hartree–Fock's levels": 20.8, "BEB on G₀W₀'s levels": 24.1}, {"member": "WF5 (X = F)", "BEB on Hartree–Fock's levels": 8.0, "BEB on G₀W₀'s levels": 9.99}, {"member": "WCl5 (X = Cl)", "BEB on Hartree–Fock's levels": 18.4, "BEB on G₀W₀'s levels": 21.8}, {"member": "WBr5 (X = Br)", "BEB on Hartree–Fock's levels": 22.9, "BEB on G₀W₀'s levels": 26.9}, {"member": "WI5 (X = I)", "BEB on Hartree–Fock's levels": 29.9, "BEB on G₀W₀'s levels": 34.6}], "agreement": {"BEB on G₀W₀'s levels against BEB on Hartree–Fock's levels": {"on_each_member's_sign": {"agree": 6, "disagree": 0}, "on_each_pair's_order": {"agree": 15, "disagree": 0}, "mean_difference": 3.04, "mean_absolute_difference_as_percent_of_the_mean_size": 17.0, "mean_absolute_difference_in_changes_between_members_as_percent_of_their_mean_size": 16.0}}}, {"quantity": "the mean static electronic polarisability, in Å³", "methods_and_checks": ["ωB97M-V without its VV10 term, in PySCF, with all electrons in x2c-TZVPPall and diffuse functions. The polarisability is the electronic part alone, from the dipole in small static fields. The check that follows covers only the members that are marked as within it. On 16 measured polarisabilities (of hydrides, halides, three metallocenes and OsO4), ωB97M-V is off by a mean of 0.31 Å³ (3.6%), which passes the limit of 6% that was set beforehand, as do its trends."], "members": [{"member": "WH5 (X = H)", "ωB97M-V": 7.27}, {"member": "WMe5 (X = Me)", "ωB97M-V": 17.3}, {"member": "WF5 (X = F)", "ωB97M-V": 6.2}, {"member": "WCl5 (X = Cl)", "ωB97M-V": 18.8}, {"member": "WBr5 (X = Br)", "ωB97M-V": 24.3}, {"member": "WI5 (X = I)", "ωB97M-V": 34.0}]}]}